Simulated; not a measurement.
{"formula": "ZrTi2NiPd3As4", "space_group": "Pm", "property": "band gap", "method": {"name": "HSE06, without phonons or spin–orbit coupling", "program": "dft", "known_error": "In our tests HSE06 closed several narrow gaps, of up to 0.3 eV, and an optical one of 0.75 eV. A zero can also be false where the real crystal has a lower symmetry."}, "values": {"band_gap_eV": 0.0}, "structure": {"cell": {"a": 6.37, "b": 3.838, "c": 7.511, "beta": 90.1}, "sites": [["Zr", "1a", 0, 0, 0], ["Ti", "1b", 0.083, 0.5, 0.3812], ["Ti", "1b", 0.5774, 0.5, 0.5007], ["Ni", "1a", 0.9117, 0, 0.6306], ["Pd", "1a", 0.3974, 0, 0.25], ["Pd", "1b", 0.174, 0.5, 0.7453], ["Pd", "1b", 0.6918, 0.5, 0.1186], ["As", "1a", 0.3046, 0, 0.569], ["As", "1a", 0.8022, 0, 0.334], ["As", "1b", 0.2908, 0.5, 0.0657], ["As", "1b", 0.7693, 0.5, 0.7898]], "relaxed_in": "r²SCAN", "starting_structure": "a calculated one from the Open Quantum Materials Database"}, "ground_state": {"method": "r²SCAN", "program": "dft", "energy_above_hull_meV_per_atom": 13, "band_gap_eV": 0.0, "magnetic_order": "none"}, "notes_on_the_results": {"notes": ["The valence and conduction bands overlap, by at least 0.32 eV."]}, "run_times": {"this_property": ["HSE06 single point with band energies (11 atoms, 105 k-points, bands at 14 k-points): 41 s on 16 vCPUs (AMD EPYC)."]}}